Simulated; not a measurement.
{"formula": "CuScF5", "space_group": "C2/c", "property": "lattice thermal conductivity", "of": {"temperature_K": 300}, "method": {"name": "the phonons' Boltzmann equation with three-phonon, four-phonon and isotope scattering but none by spins, and wave-like tunnelling between branches, on forces from r²SCAN", "program": "The DFT code, phono3py 4.13 and FourPhonon 1.3, with our own scripts for the force constants", "known_error": "In our test of r²SCAN near 300 K on 7 crystals with such strongly damped phonons, it was typically a factor of 1.4 from the measured value, and mostly too low. None of those was a metal or a magnet, or held hydrogen."}, "notes": ["The crystal is taken as perfectly ordered, and any mixing of its elements on one kind of site, as in a solid solution, would usually lower the conductivity, and greatly if their masses differ widely.", "The conductivity is a mean over directions, for the perfect lattice as it is at 0 K, whether or not that survives to this temperature.", "The force constants were fitted to the forces in 100 randomly displaced supercells, with Born charges found by perturbation theory with PBEsol+U, on the crystal as relaxed in that, with a U of 7 eV on Cu.", "The forces are those of the antiferromagnetic state that was calculated, at 0 K. Heat that the spins carry is left out, and so is their scattering of phonons. That scattering would lower the lattice's part, above all where the spins are disordered. In our test at 300 K, MnF₂, MnO and MnTe, and NiO and Fe₂O₃ with a U, came out at 0.7 to 1.4 times their measured conductivities, but Cr₂O₃ at 3.4 times.", "The strongest bonds set the cubic forces' share, which says little of a loosely held atom.", "The carriers' medians are weighted by the heat that each mode carries, and that of the free path needn't be the product of the other two. These medians follow whichever modes still carry the heat, so more scattering can raise them.", "The carriers' speed along a direction is only its part that way, and the figures that name no direction are of the mean.", "Branches are counted from the lowest at each wavevector.", "The phonons' mesh has 490 wavevectors, and a listed mode's share of the heat is that of all its equivalent wavevectors together. The modes nearest Γ also stand for the longer waves that the mesh misses, so their shares, and those of the lowest frequencies, depend on the mesh. The four-phonon rates are sampled at random, so the lifetime and share of a mode that is scattered mostly that way can be far off.", "Tunnelling between branches is in the conductivity, and is left out of the shares of the heat and of the medians.", "An element's sites are numbered in the order in which the structure lists them.", "The heat capacity and the diffusivity too are the vibrations' alone.", "Wavevectors q are in the reciprocal axes of the conventional cell.", "The remaining notes are on the crystal's structure and ground state.", "r²SCAN can choose the wrong magnetic order, or give one to a crystal that really has none."], "caution": "Some of these results are doubtful; see the notes after them.", "values": {"conductivity_W_per_m_K": 3.9, "conductivity_by_axis_W_per_m_K": {"a": 5.0, "b": 2.2, "c": 4.1}, "principal_conductivities_W_per_m_K": [2.2, 4.0, 5.5], "isotopically_pure_conductivity_W_per_m_K": 3.9, "conductivity_in_100_nm_grains_W_per_m_K": 3.5, "conductivity_by_axis_within_one_100_nm_grain_W_per_m_K": {"a": 4.5, "b": 1.9, "c": 3.8}, "frequency_below_which_heat_is_carried_in_100_nm_grains_cm-1": {"50%": 96, "90%": 360}, "percent_of_heat_by_the_lowest_three_branches_in_100_nm_grains": 41, "lattice_thermal_diffusivity_mm2_per_s": 1.4, "isochoric_heat_capacity_MJ_per_m3_K": 2.71, "heat_carriers": {"median_free_path_nm": 4.3, "median_speed_km_per_s": 2.8, "median_lifetime_ps": 1.8, "percent_of_heat_capacity_that_carries_half_the_heat": 3.3}, "heat_carriers_along_the_best_direction": {"median_speed_km_per_s": 2.8, "median_lifetime_ps": 1.7, "percent_of_heat_capacity_that_carries_half_the_heat": 1.8}, "heat_carriers_along_the_worst_direction": {"median_speed_km_per_s": 1.9, "median_lifetime_ps": 3.0, "percent_of_heat_capacity_that_carries_half_the_heat": 0.73}, "frequency_below_which_heat_is_carried_cm-1": {"50%": 81, "90%": 342}, "percent_of_heat_by_frequency_cm-1": {"0 to 50": 28, "50 to 100": 29, "100 to 150": 13, "150 to 200": 7, "200 to 250": 5, "250 to 300": 4, "300 to 350": 5, "350 to 400": 3, "400 to 450": 2, "over 450": 5}, "percent_of_heat_by_branch": {"1": 20, "2": 20, "3": 8, "4": 6, "5": 6, "6": 3, "7 to 42": 38}, "modes_that_carry_the_most_heat": [{"branch": 2, "at": "q = (0, 0, 1/7)", "equivalent_wavevectors": 2, "frequency_cm-1": 32, "speed_km_per_s": 6.4, "lifetime_ps": 11, "percent_of_heat": 2.6}, {"branch": 2, "at": "q = (0, 1/7, 1/7)", "equivalent_wavevectors": 4, "frequency_cm-1": 36, "speed_km_per_s": 6.2, "lifetime_ps": 6.5, "percent_of_heat": 2.3}, {"branch": 2, "at": "q = (0, 2/7, 1/7)", "equivalent_wavevectors": 4, "frequency_cm-1": 45, "speed_km_per_s": 5.3, "lifetime_ps": 8.5, "percent_of_heat": 1.9}, {"branch": 2, "at": "q = (1/5, 1/7, −1/7)", "equivalent_wavevectors": 4, "frequency_cm-1": 48, "speed_km_per_s": 6.0, "lifetime_ps": 4.8, "percent_of_heat": 1.7}, {"branch": 1, "at": "q = (1/5, 1/7, 0)", "equivalent_wavevectors": 4, "frequency_cm-1": 31, "speed_km_per_s": 3.5, "lifetime_ps": 14, "percent_of_heat": 1.7}, {"branch": 1, "at": "q = (0, 0, 1/7)", "equivalent_wavevectors": 2, "frequency_cm-1": 24, "speed_km_per_s": 3.3, "lifetime_ps": 25, "percent_of_heat": 1.5}, {"branch": 4, "at": "q = (0, 0, 1/7)", "equivalent_wavevectors": 2, "frequency_cm-1": 50, "speed_km_per_s": 6.1, "lifetime_ps": 7.1, "percent_of_heat": 1.5}, {"branch": 2, "at": "q = (0, 1/7, 0)", "equivalent_wavevectors": 2, "frequency_cm-1": 23, "speed_km_per_s": 3.3, "lifetime_ps": 26, "percent_of_heat": 1.4}], "heat_capacity_weighted_anharmonic_linewidth_percent_of_frequency": 4.1, "cubic_forces_at_classical_thermal_displacements_percent_of_harmonic": 19, "four_phonon_percent_of_heat_carrying_phonons_scattering": 20, "tunnelling_percent_of_conductivity": 22}, "structure": {"cell": {"a": 8.229, "b": 6.948, "c": 6.753, "beta": 111.52}, "sites": [["Cu", "4a", 0, 0, 0], ["Sc", "4e", 0, 0.445, 0.25], ["F", "4e", 0, 0.1321, 0.25], ["F", "8f", 0.015, 0.3335, 0.9582], ["F", "8f", 0.2394, 0.0494, 0.6353]], "relaxed_in": "r²SCAN", "starting_structure": "a calculated one from the Alexandria database"}, "ground_state": {"method": "r²SCAN", "program": "dft", "energy_above_hull_meV_per_atom": 33, "magnetic_order": "antiferromagnetic"}, "notes_on_the_results": {"notes": ["The direction of the lowest principal value lies along b.", "The conductivity would be 23% higher without four-phonon scattering, and 1% lower in the relaxation-time approximation.", "Our own correction for the longest sound waves, which phono3py's mesh samples poorly, gives 8% of the conductivity.", "The grains' walls are taken to scatter every phonon. The conductivity in grains includes 0.87 W/(m K) of tunnelling, which was calculated again with the walls' scattering added to the modes' widths. The values by axis within one grain include tunnelling.", "Tunnelling isn't calculated again for the mean values without four-phonon scattering and with one isotope of each element, but is held at 0.86 W/(m K).", "By the fitted force constants, the lowest optical mode at Γ is 45 cm⁻¹, with 99% of its kinetic energy on F (54% on F3 and 42% on F2); and the lowest mode of the waves that double the cell, at q = (1/2, 1/2, 0), is 41 cm⁻¹, with 100% of its kinetic energy on F (54% on F3 and 25% on F1). A mode can be low because its atoms are heavy, so these shares needn't show which atom is held most loosely.", "At 300 K its phonons are strongly damped. Heat then also shifts their frequencies, which is left out, and can change the value by a third or more.", "A separate calculation of its harmonic spectrum, by frozen waves, found no imaginary mode at its own wavevectors.", "The remaining notes are on the crystal's structure and ground state.", "Without a U, the gap in r²SCAN of a compound with moments on an open d shell can be several times too narrow."]}, "run_times": {"this_property": ["Drawing of randomly displaced supercells: 1 s on 4 vCPUs (AMD EPYC).", "r²SCAN single point, 104 runs (spin-polarised): from 11 s (42 atoms, 12 k-points) to 67 s (70 atoms, 12 k-points) on 16 vCPUs, summing to 40 min.", "PBEsol+U single point, 4 runs (14 atoms, spin-polarised): from 7 s (32 k-points, light settings) to 13 s (60 k-points) on 4 vCPUs, summing to 39 s.", "PBEsol+U single point (14 atoms, 243 k-points, spin-polarised): 19 s on 16 vCPUs (AMD EPYC).", "PBEsol+U search for the lowest filling of the orbitals, 2 runs (14 atoms, 18 k-points, spin-polarised, light settings): 8 to 17 s each on 4 vCPUs.", "PBEsol+U relaxation (14 atoms, 60 k-points, spin-polarised, 6 steps): 13 s on 16 vCPUs (AMD EPYC).", "PBEsol+U single point with band energies, 2 runs (14 atoms, 243 k-points, spin-polarised): 21 s (bands at 209 k-points) and 23 s (bands at 87 k-points) on 16 vCPUs (AMD EPYC).", "PBEsol+U DFPT permittivity and Born charges with their ground state (14 atoms, 60 k-points, further k-points of its own for the field's response, spin-polarised): 34 s on 16 vCPUs (AMD EPYC).", "phono3py and FourPhonon, phonon Boltzmann transport with three-phonon scattering and randomly sampled four-phonon processes, after a fit of force constants to given forces (14 atoms, 490 three-phonon q-points): 4.6 min on 16 vCPUs (Intel Xeon).", "Together these used 13 vCPU-hours."]}}